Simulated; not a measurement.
{"title": "Diffusion of V through NbC, by Nb vacancies", "series": ["Guests in NbC, on the Nb site", "V in conducting carbides, on a metal's site"], "method": "Plane-wave PAW DFT in our DFT code, in a neutral periodic cell of the ideal crystal, of fixed size, at 0 K, with no zero-point energy or spin–orbit coupling. The learned potential PET-OMat-S 1.0 proposed starting structures, and gives none of the values. r²SCAN relaxed them with quicker settings: a 2×2×2 k-mesh, a smearing of 0.2 eV, coarser grids, larger cores for a host's late metals, and plane waves that fade out around 390 eV. r²SCAN's energies are single points at those structures, on a 5×5×5 mesh (interpolated from a coarser one) with that cutoff at 390 eV and a search for lower electronic and magnetic states, and are extrapolated from a smearing of 0.1 eV to none. PBEsol, RPBE and optB86b-vdW gave single points on the coarse mesh, with spin only where r²SCAN has moments and with those structures stretched to each one's own lattice, and take r²SCAN's correction for the mesh.", "search": "The potential found 23 forms and tried 119 paths between them. r²SCAN then made 15 relaxations, screened the saddles that could matter by single points, and made 4 climbing-image elastic bands, from bent starts. No saddle's vibrations were calculated. The search allows one vacancy, within 5.8 Å of the guest, and at most one host atom on a wrong site, so it leaves out clusters of vacancies. This is diffusion through the perfect lattice, while in a real film grain boundaries are often much faster.", "definitions": "The migration barrier is the highest saddle of the lowest path found on which the guest can travel without end, over the defect's lowest form. The pair has to travel as a whole, so the vacancy must also get round the guest, or leave it and come back. A binding energy is positive where the two attract. The activation energies are the highest saddle over the lone guest on its site, with and without the cost of making the vacancy, and hold at low temperature while few guests are paired. But where a vacancy costs less than the binding energy, most guests on these sites are paired in equilibrium, so the one with equilibrium vacancies counts from the pair, and equals the migration barrier. Clusters aren't allowed for. A guest that prefers another sort of site has to pay that difference too. A removed host atom goes to a reservoir at either of two limits. Each is where the host meets that pure element (body-centred cubic Nb; diamond) or, if that comes first, where the other element's vacancies cost nothing. Each method has its own limits, which are named as in r²SCAN. These are outer bounds, which ignore antisites, the host's other compounds and any that the guest would form. A relaxation volume is by how much the defect would swell a free crystal, and directions are on the conventional cell's three axes.", "known_errors": "Against measurements, the main method's activation energies with equilibrium vacancies, taken at a pure element's chemical potential or midway between the two and not at these records' narrower limits, were 51% off on average (2.25 eV, and at worst 101% too high, for Mo in MoSi₂) for 10 cases in TiC, ZrC, NbC, NiAl, MoSi₂, TiSi₂, CoSi₂ and TiN, and 9 were too high. That misses our mark for the values. The other functionals erred alike. The cell's size and the search's limits explain a part. The rest, which wasn't tested, is probably that real samples are off stoichiometry, and diffuse by clusters of defects or along boundaries. So diffusion in a real film may be many decades faster. The barrier wasn't checked apart from the other terms. In tests, a final mesh 1.6 times as dense moved 9 barriers by 0.01 eV on average (0.4% of their size, and 0.03 eV at most), and 21 vacancies' formation energies by 0.03 eV on average (1.4% of their size, and 0.13 eV at most). Cells of twice the size moved 14 barriers by 0.09 eV on average (3.0% of their size, and 0.39 eV at most), and 12 vacancies' formation energies by 0.07 eV on average (2.3% of their size, and 0.29 eV at most). VASP in our DFT code's place moved 7 barriers by 0.01 eV on average (0.3% of their size, and 0.02 eV at most), and 4 vacancies' formation energies by 0.01 eV on average (0.3% of their size, and 0.02 eV at most). The search can miss a lower path or form. Of 53 routes that a test searched again, twice as hard and with other potentials, 4 ended with a saddle or a resting form over 0.1 eV lower, and 2 with one that much higher, by up to 23% of the barrier. Binding energies are less sure in proportion. The denser mesh moved 7 of them by 0.03 eV on average (9% of their size, and 0.06 eV at most), and the larger cells moved 10 by 0.04 eV (10%, and 0.14 eV at most).", "host": {"name": "NbC", "structure": "rock salt", "space_group": "Fm-3m (225)", "r²SCAN lattice constants, Å": [4.482, 4.482, 4.482], "r²SCAN bulk modulus, GPa": 311, "supercell": "128 sites, at least 12.68 Å from their images", "formation energy, eV per atom": {"r²SCAN": -0.69, "PBEsol": -0.63, "RPBE": -0.61, "optB86b-vdW": -0.65}, "r²SCAN mean Bader charges, e": {"Nb": 1.85, "C": -1.85}, "r²SCAN chemical potentials, in eV from the pure elements'": {"Nb-rich (where C vacancies cost nothing)": {"Nb": -1.32, "C": -0.06}, "C-rich": {"Nb": -1.38, "C": 0.0}}}, "values": {"migration barrier, eV": {"r²SCAN": 4.48, "PBEsol": 4.81, "RPBE": 4.35, "optB86b-vdW": 4.64}, "vacancy's formation energy, eV": {"against pure Nb": {"r²SCAN": 4.43, "PBEsol": 4.94, "RPBE": 4.22, "optB86b-vdW": 4.68}, "Nb-rich (where C vacancies cost nothing)": {"r²SCAN": 3.11, "optB86b-vdW": 3.5}, "C-rich": {"r²SCAN": 3.04, "optB86b-vdW": 3.38}}, "activation energy with equilibrium vacancies, eV": {"Nb-rich (where C vacancies cost nothing)": {"r²SCAN": 7.53, "optB86b-vdW": 8.11}, "C-rich": {"r²SCAN": 7.47, "optB86b-vdW": 7.98}}, "binding energy of the lowest pair, eV": {"r²SCAN": 0.06, "PBEsol": 0.04, "RPBE": 0.04, "optB86b-vdW": 0.04}, "activation energy at a fixed concentration of vacancies, eV": {"r²SCAN": 4.42, "PBEsol": 4.78, "RPBE": 4.31, "optB86b-vdW": 4.61}, "r²SCAN binding energy of a pair 5.49 Å apart, eV": -0.06, "the path's highest hop that moves the guest": {"in which": "the guest moves 2.83 Å", "its top over the lowest pair, eV": {"r²SCAN": 3.6, "PBEsol": 3.95, "RPBE": 3.54, "optB86b-vdW": 3.81}}, "directions": "That barrier is for travel in all three dimensions.", "agreement": "r²SCAN, PBEsol, RPBE and optB86b-vdW put the migration barrier from 4.35 to 4.81 eV, a spread of 10% of r²SCAN's value."}, "rates": {"about": "Each is log₁₀ of a rate in s⁻¹, as ν exp(−E/kT) with that functional's energy. ν is 4.9 THz, the frequency in a sine-shaped well of the limiting hop's r²SCAN height, length and mass. That leaves out the entropy and the number of equivalent hops, which can add two or more decades, and an error of 0.1 eV is 0.75 decades at 400 °C.", "one pair's passages over the highest saddle": {"100 °C": {"r²SCAN": -47.8, "PBEsol": -52.3, "RPBE": -46.1, "optB86b-vdW": -50.0}, "400 °C": {"r²SCAN": -20.9, "PBEsol": -23.3, "RPBE": -19.9, "optB86b-vdW": -22.1}, "800 °C": {"r²SCAN": -8.4, "PBEsol": -9.9, "RPBE": -7.7, "optB86b-vdW": -9.1}}}, "the lowest form, in r²SCAN": {"form": "The guest is on a site of Nb, 0.06 Å from its centre. Empty site: Nb (4.5 Å from the guest).", "guest's nearest atoms' distances, Å": {"C": [2.16, 2.19, 2.2, 2.21, 2.21, 2.22]}, "guest's Bader charge, e": 1.54, "guest's Bader volume, Å³": 8.4, "guest's moment, μB": 0.94, "relaxation volume, Å³": -6.5, "atoms around the guest (x y z from it, Å)": "C -2.16 -0.02 -0.01; C 0.06 2.19 -0.01; C 0.06 -0.02 2.20; C 2.21 -0.02 -0.01; C 0.06 -0.01 -2.21; C 0.06 -2.22 0.00; Nb -2.18 2.19 0.01; Nb -2.17 0.00 2.20; Nb -2.17 -0.02 -2.21; Nb -2.17 -2.22 -0.01; Nb 0.04 2.22 2.22; Nb 0.06 2.20 -2.24; Nb 0.06 -2.24 -2.23; Nb 0.06 -2.25 2.22; Nb 2.33 2.15 0.00; Nb 2.33 -0.01 2.16; Nb 2.33 -0.03 -2.18; Nb 2.33 -2.19 -0.02"}, "the highest saddle, in r²SCAN": {"on a hop in which": "an atom of Nb moves 3.0 Å", "that atom's nearest atoms' distances, Å": {"C": [1.96, 2.01, 2.16, 2.19]}, "guest's nearest atoms' distances, Å": {"C": [2.0, 2.05, 2.06, 2.3, 2.32, 2.57]}, "guest's Bader charge, e": 1.48, "guest's Bader volume, Å³": 8.3, "guest's moment, μB": 0.0, "relaxation volume, Å³": 1.4, "atoms around the guest (x y z from it, Å)": "C 0.17 -1.98 -0.16; C -2.03 0.22 -0.16; C 0.17 0.21 2.04; C 0.29 0.30 -2.26; C 2.28 0.28 -0.27; C -0.06 2.56 0.06; Nb 1.28 1.95 -1.22; Nb -2.05 0.21 2.06; Nb 0.18 -2.03 2.09; Nb -2.09 -2.05 -0.18; Nb 0.19 -1.97 -2.42; Nb 2.43 -1.96 -0.17; Nb -2.02 0.32 -2.39; Nb 2.39 0.32 2.03; Nb 0.22 2.48 2.10; Nb -2.10 2.51 -0.21"}, "path": {"about": "Energies here are r²SCAN's with the quicker settings, over form A, which is the lowest with the final ones. These hops can be repeated without end, and each round advances the guest by 1.58 Å along [1 0 1] on average.", "forms": {"A": {"energy, eV": 0.0, "form": "The guest is on a site of Nb, 0.06 Å from its centre. Empty site: Nb (4.5 Å from the guest)."}, "B": {"energy, eV": 0.21, "form": "The guest is on a site of Nb, 0.17 Å from its centre. Empty site: Nb (3.0 Å from the guest)."}}, "hops": [{"from": "B", "to": "B", "in which": "an atom of Nb moves 3.0 Å", "top, eV": 4.31}, {"from": "B", "to": "B", "in which": "the guest moves 2.83 Å", "top, eV": 3.51}]}, "notes_on_the_results": {"doubts": ["In PBEsol and RPBE, unlike r²SCAN, this ideal crystal would gain by forming vacancies or its elements at any chemical potentials, so they have no values at the limits. In PBEsol that may come only from a slight distortion of the perfect supercell."]}, "run_times": ["r²SCAN relaxation of the perfect supercell, in our DFT code (128 atoms): 99 s on 16 vCPUs (AMD EPYC).", "r²SCAN single points at the full cutoff, on the fine mesh with a search for lower electronic states, and on the coarse mesh, in our DFT code, 2 runs (127 to 128 atoms): 658 to 736 s each on 16 vCPUs (AMD EPYC).", "single points in PBEsol, RPBE, optB86b-vdW, in our DFT code, 2 runs (127 to 128 atoms): 96 s each on 8 vCPUs (AMD EPYC).", "relaxations of a reference crystal or molecule in each functional, in our DFT code, 8 runs (1 to 8 atoms): 4 to 14 s each on 8 vCPUs (AMD EPYC).", "a search for forms and paths with the learned potential PET-OMat-S 1.0, which only proposes structures (127 atoms): 2,729 s on 8 vCPUs (AMD EPYC).", "a stretch of the search for the lowest path, which is many r²SCAN relaxations and elastic bands, in our DFT code (127 atoms): 396 s on one H100.", "r²SCAN single points at the full cutoff, on the fine mesh with a search for lower electronic states, and on the coarse mesh, in our DFT code, 5 runs (127 to 128 atoms): 23 to 27 s each on one H100.", "single points in PBEsol, RPBE, optB86b-vdW, in our DFT code, 2 runs (127 to 128 atoms): 25 to 81 s each on one H100.", "a search for single sites' forms with the learned potential PET-OMat-S 1.0, which only proposes structures, 2 runs (127 to 128 atoms): 49 to 439 s each on 4 vCPUs (AMD EPYC, Intel Xeon).", "r²SCAN relaxations of one site, in our DFT code, 2 runs (127 to 128 atoms): 773 to 807 s each on 8 vCPUs (AMD EPYC, AMD EPYC 9755)."]}